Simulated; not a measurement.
{"formula": "CuAg2In4", "space_group": "C2/m", "property": "optical response and colour of a metal", "method": {"name": "r²SCAN", "program": "dft", "known_error": "In our tests on 21 metals, its reflectance near 633 nm missed the measured one by 4 percentage points in the median, but by 19 to 28 in copper, TiN and AuAl₂, and in an earlier test by 38 in VN."}, "notes": ["The spectrum is that of independent particles, without local fields or spin–orbit coupling. The free electrons' damping isn't calculated, but taken as 0.1 eV. The transitions between bands are smeared by 0.1 eV, and their lifetimes, which would smooth peaks and dips, are left out.", "A reflectance is a flat surface's at normal incidence, and the colour is that of its mirror reflection in daylight. They and ε are means over polarisations. The film is free-standing and has that mean ε, and the sunlight is AM1.5G. The sphere is far smaller than the wavelength, and a value for a range is a mean over photon energy.", "r²SCAN puts the filled d bands of Ag too high, so any transitions from them begin too low, in a true metal by some tenths of an eV.", "The lowest plasmon is taken as the first energy at which ε₁ rises through zero with an ε₂ under 2, or under 5 if that zero is sharp. The strongest peak of energy loss can lie far higher. Over 8 eV ε₁ often grazes zero, so the plasmon can be many eV wide, and another zero could have counted. Its energy hasn't been tested against measurement."], "structure": {"cell": {"a": 12.695, "b": 4.347, "c": 5.688, "beta": 109.75}, "sites": [["Cu", "2a", 0, 0, 0], ["Ag", "4i", 0.2136, 0, 0.3284], ["In", "4i", 0.1599, 0, 0.7963], ["In", "4i", 0.4472, 0, 0.6997]], "relaxed_in": "r²SCAN", "starting_structure": "a calculated one from the Alexandria database"}, "values": {"unscreened_plasma_energy_of_free_electrons_eV": 7.31, "least_unscreened_plasma_energy_over_polarisations_eV": 6.41, "polarisation_of_plasmon_and_onset": "in the direction in which the crystal conducts best", "lowest_plasmon_eV": 10.56, "interband_onset_eV": null, "reflectance_percent": {"450 nm": 80, "550 nm": 80, "633 nm": 80, "650 nm": 80}, "permittivity_at_633_nm": {"ε1": -26, "ε2": 20}, "interband_ε2": {"0.5 eV": 106, "0.75 eV": 72, "1 eV": 50, "1.25 eV": 38, "1.5 eV": 32, "2 eV": 18, "3 eV": 6.2, "5 eV": 2.7}, "plasmonic_quality_−ε1/ε2_at_633_nm": 1.3, "colour_CIELAB": {"L*": 92, "a*": 0, "b*": 0, "C*": 0}, "sunlight_absorbed_by_an_opaque_piece_percent": 18, "daylight_through_a_10_nm_film_percent": 19, "width_of_hyperbolic_range_eV": 0.0, "absorption_of_a_small_sphere_in_water_um2_per_um3": {"400 to 700 nm": 9.4, "700 to 1350 nm": 2.0}, "mean_interband_ε2_from_800_to_2500_nm": 56}, "ground_state": {"method": "r²SCAN", "program": "dft", "energy_above_hull_meV_per_atom": 38, "magnetic_order": "none"}, "notes_on_the_results": {"notes": ["The free electrons' plasma energy is 7.31 eV (7.8 at 33° from a, 7.7 along b and 6.4 at 53° from c). The plasmon is given for light polarised in the direction in which the crystal conducts best. With the transitions between bands, the lowest plasmon lies at 10.56 eV, where that polarisation's ε₁ rises through zero and ε₂, with the free electrons' part, is 0.83.", "For light polarised in the direction in which the crystal conducts best, the ε₂ of the transitions between bands is already over 1 at 0.3 eV, the lowest energy that is looked at, so no onset is given. A clear window, in which it stays under 1 just above the plasmon, is looked for only where the plasmon lies under 5 eV.", "The absorption of a small sphere of it in water has no strong, clear peak between 0.5 and 5 eV, but rises to 196 μm² per μm³ by 5 eV. The sphere's plasmon needs ε₁ near −3.5 and a small ε₂."]}, "run_times": {"this_property": ["r²SCAN single point with independent-particle optics (7 atoms, 420 k-points, 210-point k-mesh for the optics, 99 bands, k·p interpolation between the k-points): 2.1 min on 4 vCPUs (AMD EPYC)."]}}